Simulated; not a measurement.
{"material": "amorphous SiO₂/largely crystalline HfO₂ with an oxide layer of Bi, at 10.9×10¹⁴ cations/cm²", "family": "thinner and thicker dipole layers between amorphous silica and largely crystalline hafnia", "design": {"dopant": "Bi", "codopant": null, "share": 50, "cations": 12}, "added_cations_1e14_per_cm2": {"Bi": 10.88}, "method": "Learned potentials made this structure. NEP89 quenched the two films, and PET-MAD relaxed them, and then, with every mass set to 25 u, melted the middle of the stack at 5000 K, held it at 3200 K for 4.5 ps, cooled it to 1400 K in 9 ps and then to 100 K, and relaxed it. r²SCAN at 500 eV (PAW, Γ point, dipole correction) then relaxed it for up to 12 steps, towards 0.12 eV/Å. Atoms tagged 0 stayed where the potentials put them, and those tagged 2 moved as one body. The undoped stacks' and crystalline oxides' values were calculated beforehand in the DFT code, with the same PAW files. A threshold shift is the vacuum step of a blank, which is the same stack with a layer of HfO₂, less this stack's. The blank's layer has as many cations as this one. What HSE06 adds to the blank is taken from a blank with eight. No cell was tested for whether bonds still join the silica to the hafnia.", "check_against_measurements": "At this dose the method failed its check. With La, Al and Y, mean shifts from the blank were 0.37 V off, where predicting no shift gives 0.29, though the three came out in the measured order. From the stack with no layer, which wasn't the check's zero, they were 0.20 V off. The measured values were interpolated or scaled from other doses, and the other elements and quantities are unchecked at this one. No measured shift was compared for Bi.", "limits": "There is no silicon channel, gate metal or fixed charge, and the layer was put at the interface by hand. The potentials have no explicit long-range electrostatics. PET-MAD's energies favour large dipoles more than r²SCAN's do, so it probably exaggerates differences between layers. The slab's free faces can set its gap. The melt's height is fixed by an assumed volume for each oxide, which the added thickness mostly repeats.", "note": "This is one small glass. Its step scatters from glass to glass by 0.6 to 1.2 V, depending on the layer, so only the mean of many is a prediction. A state's shares are as the DFT code divides it among the atoms, and another division would give other shares.", "zero_of_the_shifts": "The blank only adds HfO₂ to HfO₂, which should shift nothing, yet its vacuum step lies 0.41 ± 0.05 V from that of the stack with no layer, for an unknown cause. So the zero of these shifts is unsure by about that much, and those from the blank were mostly more negative than the measured ones.", "threshold_shift_of_all_cells_V": {"mean": -0.987, "standard_error": 0.062, "cells": 127, "mean_from_the_stack_with_no_layer": -0.577}, "r2SCAN": {"vacuum_step_hafnia_less_silica_eV": -0.81, "slab_gap_eV": 2.757, "highest_filled_state_shares": {"O": 0.94, "Si": 0.0, "Hf": 0.05, "Bi": 0.0}, "lowest_empty_state_shares": {"O": 0.45, "Si": 0.01, "Hf": 0.03, "Bi": 0.51}, "threshold_shift_V": -1.074, "largest_force_left_eV_per_angstrom": 0.081, "dopants": {"Bi": {"effective_coordination_number": 3.89, "oxygen_bond_angstrom": 2.229, "share_of_its_oxygens_on_Si": 0.34, "share_of_its_oxygens_on_Hf": 0.57}}, "Si_O_Si_bridges": 41, "oxygens_on_one_Si": 14, "O_O_bonds": 0}, "structure_from_the_learned_potentials": {"cell_angstrom": [10.5, 10.5, 31.0], "elements": "O O O Si O O O Si Si Si O O O O Si O O O O O O O O O O Si Si O O O Si Si O Si O O Si O O O Si Si Si O Si O O Si O O O O O O O O Si O Si O O Si Si O Si O Si Si O Si O O O Hf O O Hf O O Hf O O O Hf O O Hf Hf Hf O O Hf Hf O O O Hf Hf O O O O O O O Hf O Hf Hf Hf O O O O O O O Hf O O Hf O O Hf O Hf O O O Hf Hf O Hf O O O O O O O O Hf Hf O Bi O Bi O O O O O O Bi Bi O O Bi Bi O Bi Bi O O O Bi O O Bi O Bi O O Bi", "tags": "100111011010110110000010100110101110001000001010011100100010110000110111221221111112122221112211212222122111121212221111221121111111212112222121111111111111111111111111111111", "positions_angstrom": [[6.794, 10.397, 11.913], [8.244, 7.063, 5.032], [1.873, 1.411, 6.851], [1.262, 1.877, 11.824], [4.012, 6.526, 12.133], [2.364, 6.279, 10.049], [1.326, 9.439, 7.12], [7.351, 6.48, 10.877], [9.829, 2.553, 9.504], [7.905, 9.722, 8.327], [8.047, 1.648, 13.793], [9.821, 8.393, 6.31], [8.735, 6.758, 11.679], [2.242, 8.358, 11.733], [4.308, 3.884, 6.24], [2.014, 0.409, 11.725], [3.909, 3.792, 10.517], [9.495, 9.501, 8.657], [7.973, 9.884, 5.116], [5.726, 4.216, 5.517], [7.394, 2.097, 5.384], [3.8, 10.243, 7.345], [9.847, 2.751, 15.381], [7.485, 3.846, 7.433], [7.534, 5.943, 9.338], [7.238, 3.66, 5.82], [0.405, 1.994, 6.6], [0.032, 1.922, 12.879], [1.447, 5.968, 12.563], [1.698, 5.361, 7.587], [5.193, 5.63, 12.782], [2.68, 9.256, 7.968], [2.423, 2.818, 12.438], [2.817, 9.686, 10.995], [8.715, 1.613, 10.185], [7.784, 0.582, 7.446], [1.443, 4.853, 6.056], [3.001, 4.612, 5.546], [0.698, 2.44, 10.413], [8.394, 4.509, 5.042], [8.338, 4.94, 8.291], [3.43, 1.327, 7.241], [1.965, 6.646, 8.526], [0.536, 7.417, 8.583], [6.065, 9.406, 10.833], [4.382, 4.26, 7.844], [9.287, 4.107, 9.368], [0.031, 8.687, 7.713], [7.431, 8.528, 7.289], [2.321, 9.706, 9.473], [4.557, 4.167, 13.074], [6.448, 7.842, 10.99], [0.649, 3.451, 5.964], [0.347, 5.81, 5.253], [6.774, 9.851, 9.456], [4.195, 2.248, 6.153], [9.213, 5.822, 5.568], [9.158, 5.789, 7.195], [3.957, 3.099, 12.003], [9.852, 1.128, 5.72], [4.945, 1.828, 12.05], [2.308, 1.22, 18.523], [8.248, 0.815, 5.892], [3.086, 7.684, 7.907], [8.273, 8.459, 5.873], [10.147, 2.132, 7.996], [2.496, 6.742, 11.602], [4.584, 3.255, 9.132], [3.798, 1.894, 8.713], [9.634, 1.636, 14.239], [4.452, 9.628, 10.968], [6.424, 5.382, 11.696], [9.14, 0.956, 23.692], [5.217, 9.793, 24.393], [7.497, 4.26, 20.388], [3.943, 2.65, 25.591], [5.416, 6.114, 24.08], [8.732, 0.42, 18.615], [9.498, 7.831, 23.277], [9.262, 3.831, 21.383], [3.392, 10.485, 18.541], [4.105, 6.932, 16.931], [6.425, 5.583, 16.998], [2.836, 7.676, 25.337], [10.043, 0.097, 14.632], [1.048, 4.326, 23.898], [5.31, 2.58, 24.05], [7.77, 0.914, 25.229], [0.379, 6.323, 23.88], [4.474, 8.871, 14.51], [5.553, 9.025, 17.847], [6.463, 0.652, 21.444], [2.596, 4.329, 25.2], [3.397, 9.631, 25.786], [8.866, 3.679, 23.37], [7.094, 6.998, 22.984], [10.478, 2.524, 24.157], [10.164, 0.788, 20.268], [6.016, 8.062, 24.882], [6.865, 5.901, 25.578], [3.802, 4.234, 23.555], [6.331, 4.299, 23.674], [10.009, 5.558, 21.813], [8.73, 9.435, 25.191], [1.142, 8.271, 24.428], [3.631, 8.427, 18.43], [10.387, 9.998, 21.707], [5.018, 1.56, 17.67], [5.464, 4.202, 20.696], [7.991, 7.535, 24.752], [7.464, 9.424, 20.751], [9.139, 2.583, 25.71], [5.028, 3.31, 16.343], [1.465, 2.659, 25.763], [1.567, 6.085, 25.642], [1.12, 0.668, 24.222], [5.134, 5.988, 21.81], [7.292, 9.33, 18.763], [5.562, 9.517, 22.325], [6.176, 0.768, 19.348], [10.228, 9.764, 23.629], [3.87, 7.704, 23.679], [7.098, 7.223, 19.666], [7.771, 2.404, 18.924], [6.154, 10.47, 25.968], [6.186, 7.827, 21.404], [4.596, 5.532, 19.361], [0.264, 2.467, 21.968], [4.4, 8.079, 20.303], [4.446, 4.871, 17.526], [3.242, 6.395, 20.918], [2.196, 7.19, 19.351], [7.902, 4.227, 25.076], [8.345, 8.042, 17.566], [6.433, 0.852, 23.664], [5.744, 3.27, 18.862], [5.311, 2.409, 21.73], [6.664, 2.666, 25.559], [9.295, 5.96, 25.088], [3.82, 0.854, 23.715], [4.021, 5.942, 25.6], [8.058, 6.167, 18.306], [2.696, 1.05, 25.361], [3.14, 4.291, 20.846], [5.925, 7.675, 15.699], [2.103, 8.701, 16.732], [9.963, 5.782, 13.253], [1.173, 1.061, 17.358], [1.65, 1.442, 19.997], [5.785, 6.141, 14.176], [1.688, 6.781, 22.074], [10.131, 7.661, 14.093], [7.474, 9.165, 14.345], [2.884, 10.064, 15.122], [2.066, 6.508, 15.643], [8.169, 1.625, 21.005], [0.392, 9.608, 19.223], [0.1, 7.336, 20.576], [7.061, 2.431, 11.246], [6.121, 2.906, 9.466], [2.498, 2.6, 21.845], [9.209, 9.242, 13.121], [2.502, 4.897, 16.88], [0.112, 5.552, 15.755], [8.411, 4.061, 17.57], [10.438, 9.732, 17.221], [4.357, 0.649, 16.026], [7.031, 1.82, 17.014], [6.222, 0.339, 13.965], [9.715, 2.824, 19.513], [0.179, 3.867, 17.112], [3.275, 2.491, 18.213], [9.883, 5.936, 18.975], [7.074, 3.674, 15.831]]}, "structure_after_r2SCAN": {"cell_angstrom": [10.5, 10.5, 31.0], "elements": "O O O Si O O O Si Si Si O O O O Si O O O O O O O O O O Si Si O O O Si Si O Si O O Si O O O Si Si Si O Si O O Si O O O O O O O O Si O Si O O Si Si O Si O Si Si O Si O O O Hf O O Hf O O Hf O O O Hf O O Hf Hf Hf O O Hf Hf O O O Hf Hf O O O O O O O Hf O Hf Hf Hf O O O O O O O Hf O O Hf O O Hf O Hf O O O Hf Hf O Hf O O O O O O O O Hf Hf O Bi O Bi O O O O O O Bi Bi O O Bi Bi O Bi Bi O O O Bi O O Bi O Bi O O Bi", "tags": "100111011010110110000010100110101110001000001010011100100010110000110111221221111112122221112211212222122111121212221111221121111111212112222121111111111111111111111111111111", "positions_angstrom": [[6.8, 10.443, 11.841], [8.244, 7.063, 5.032], [1.873, 1.411, 6.851], [1.295, 1.896, 11.771], [4.041, 6.541, 12.069], [2.357, 6.274, 10.043], [1.326, 9.439, 7.12], [7.381, 6.487, 10.843], [9.844, 2.559, 9.5], [7.905, 9.722, 8.327], [8.099, 1.663, 13.732], [9.821, 8.393, 6.31], [8.745, 6.734, 11.67], [2.256, 8.366, 11.731], [4.308, 3.884, 6.24], [2.053, 0.428, 11.704], [3.947, 3.79, 10.505], [9.495, 9.501, 8.657], [7.973, 9.884, 5.116], [5.726, 4.216, 5.517], [7.394, 2.097, 5.384], [3.8, 10.243, 7.345], [9.908, 2.732, 15.291], [7.485, 3.846, 7.433], [7.559, 5.988, 9.292], [7.238, 3.66, 5.82], [0.405, 1.994, 6.6], [0.045, 1.94, 12.782], [1.496, 5.968, 12.568], [1.698, 5.361, 7.587], [5.23, 5.621, 12.665], [2.68, 9.256, 7.968], [2.429, 2.847, 12.412], [2.829, 9.69, 10.98], [8.759, 1.6, 10.198], [7.784, 0.582, 7.446], [1.443, 4.853, 6.056], [3.001, 4.612, 5.546], [0.748, 2.457, 10.354], [8.394, 4.509, 5.042], [8.338, 4.94, 8.291], [3.43, 1.327, 7.241], [1.965, 6.646, 8.526], [0.536, 7.417, 8.583], [6.069, 9.408, 10.809], [4.382, 4.26, 7.844], [9.274, 4.103, 9.372], [0.031, 8.687, 7.713], [7.431, 8.528, 7.289], [2.312, 9.706, 9.467], [4.561, 4.196, 13.04], [6.49, 7.858, 10.999], [0.649, 3.451, 5.964], [0.347, 5.81, 5.253], [6.752, 9.844, 9.422], [4.195, 2.248, 6.153], [9.213, 5.822, 5.568], [9.158, 5.789, 7.195], [3.97, 3.103, 11.996], [9.852, 1.128, 5.72], [4.931, 1.819, 12.076], [2.456, 1.068, 18.248], [8.248, 0.815, 5.892], [3.086, 7.684, 7.907], [8.273, 8.459, 5.873], [10.147, 2.132, 7.996], [2.512, 6.748, 11.586], [4.606, 3.241, 9.123], [3.798, 1.894, 8.713], [9.691, 1.626, 14.151], [4.458, 9.614, 10.944], [6.418, 5.351, 11.556], [9.273, 0.714, 23.409], [5.35, 9.55, 24.11], [7.63, 4.027, 20.176], [4.076, 2.408, 25.307], [5.549, 5.871, 23.797], [8.882, 0.247, 18.349], [9.632, 7.585, 22.985], [9.405, 3.596, 21.117], [3.559, 10.352, 18.326], [4.276, 6.841, 16.722], [6.596, 5.511, 16.748], [2.969, 7.433, 25.054], [10.107, 0.073, 14.486], [1.181, 4.084, 23.614], [5.443, 2.338, 23.767], [7.903, 0.671, 24.945], [0.512, 6.08, 23.597], [4.654, 8.909, 14.311], [5.703, 8.963, 17.599], [6.629, 0.45, 21.191], [2.729, 4.087, 24.916], [3.53, 9.388, 25.502], [9.012, 3.459, 23.094], [7.231, 6.759, 22.699], [10.611, 2.282, 23.874], [10.321, 0.571, 20.007], [6.149, 7.819, 24.599], [6.998, 5.658, 25.294], [3.936, 3.991, 23.271], [6.464, 4.056, 23.39], [10.177, 5.327, 21.437], [8.863, 9.192, 24.907], [1.275, 8.028, 24.144], [3.784, 8.291, 18.19], [10.541, 9.754, 21.423], [5.158, 1.415, 17.451], [5.611, 3.999, 20.447], [8.124, 7.292, 24.468], [7.618, 9.241, 20.487], [9.272, 2.341, 25.426], [5.223, 3.182, 16.105], [1.598, 2.417, 25.479], [1.7, 5.842, 25.358], [1.253, 0.425, 23.938], [5.278, 5.781, 21.543], [7.46, 9.191, 18.502], [5.715, 9.292, 22.04], [6.344, 0.612, 19.103], [10.361, 9.521, 23.345], [4.003, 7.461, 23.395], [7.322, 7.036, 19.411], [7.918, 2.222, 18.661], [6.287, 10.228, 25.685], [6.358, 7.617, 21.131], [4.74, 5.335, 19.118], [0.419, 2.234, 21.702], [4.583, 7.868, 20.022], [4.648, 4.755, 17.26], [3.396, 6.214, 20.662], [2.338, 7.034, 19.106], [8.035, 3.984, 24.792], [8.456, 7.906, 17.256], [6.566, 0.609, 23.38], [5.895, 3.095, 18.611], [5.44, 2.187, 21.451], [6.797, 2.423, 25.275], [9.428, 5.717, 24.804], [3.953, 0.611, 23.431], [4.154, 5.699, 25.316], [8.195, 6.031, 17.988], [2.829, 0.807, 25.078], [3.238, 4.122, 20.572], [6.107, 7.647, 15.5], [2.268, 8.577, 16.488], [10.012, 5.758, 13.295], [1.378, 0.852, 17.044], [1.774, 1.28, 19.711], [5.904, 6.146, 14.004], [1.803, 6.604, 21.779], [10.17, 7.681, 14.022], [7.538, 9.164, 14.212], [2.944, 9.991, 14.89], [2.286, 6.404, 15.389], [8.336, 1.424, 20.745], [0.542, 9.436, 18.933], [0.294, 7.142, 20.26], [7.074, 2.386, 11.226], [6.134, 2.846, 9.435], [2.649, 2.419, 21.566], [9.249, 9.216, 12.985], [2.699, 4.797, 16.623], [0.298, 5.537, 15.554], [8.504, 3.903, 17.371], [10.594, 9.568, 16.926], [4.382, 0.605, 15.796], [7.168, 1.628, 16.741], [6.218, 0.322, 13.923], [9.874, 2.64, 19.241], [0.327, 3.922, 17.069], [3.416, 2.351, 17.976], [10.105, 5.718, 18.488], [7.285, 3.493, 15.571]]}, "run_times": ["melt and quench of 2 cells with the learned potential PET-MAD, 64 runs (174 atoms): 2,103 to 5,799 s each on 4 vCPUs (AMD EPYC, Intel Xeon).", "r²SCAN relaxation, 127 runs (174 atoms): 125 to 728 s each on 16 vCPUs (AMD EPYC, Intel Xeon).", "HSE06 single point, 4 runs (174 atoms): 515 to 901 s each on 16 vCPUs (AMD EPYC)."]}